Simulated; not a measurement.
{"formula": "MgRuZn", "space_group": "Imma", "property": "electric field gradients and quadrupole couplings", "method": {"name": "r²SCAN", "program": "dft", "known_error": "In our tests on 74 crystals, 83 quadrupole couplings of various elements lay typically 10% from the measured ones, and within 25% four times in five, though small ones can be far off."}, "notes": ["The gradients are for atoms at rest. Vzz is the tensor's principal value of largest size. A coupling is the size of eQVzz/h, for the isotope's tabulated quadrupole moment Q (Stone, IAEA, INDC(NDS)-0833, 2021)."], "caution": "Some of these results are doubtful; see the notes after them.", "structure": {"cell": {"a": 5.05, "b": 5.042, "c": 7.392}, "sites": [["Mg", "4e", 0, 0.25, 0.6339], ["Ru", "4a", 0, 0, 0], ["Zn", "4c", 0.25, 0.25, 0.25]], "relaxed_in": "r²SCAN", "starting_structure": "a calculated one from the Alexandria database"}, "values": {"sites": {"Mg": {"Vzz_1e21_V_per_m2": -0.79, "asymmetry": 0.47, "isotope": "25Mg", "quadrupole_coupling_size_MHz": 3.79, "highest_NQR_line_MHz": 1.09}, "Ru": {"Vzz_1e21_V_per_m2": 7.07, "asymmetry": 0.82, "isotope": "101Ru", "quadrupole_coupling_size_MHz": 78.6, "highest_NQR_line_MHz": 21.4}, "Zn": {"Vzz_1e21_V_per_m2": -10.7, "asymmetry": 0.69, "Vzz_axis": "at 51° to its shortest bond (to Zn)", "isotope": "67Zn", "quadrupole_coupling_size_MHz": 31.4, "highest_NQR_line_MHz": 8.75}}}, "ground_state": {"method": "r²SCAN", "program": "dft", "energy_above_hull_meV_per_atom": 55, "magnetic_order": "none"}, "notes_on_the_results": {"notes": ["At Mg and Ru, a coarser mesh of k-points may change the gradient by up to a quarter, or by 0.04 × 10²¹ V/m² where it is small.", "Where the asymmetry is near 1, Vzz's sign and axis say little."]}, "run_times": {"this_property": ["r²SCAN single point with electric field gradients (6 atoms, 16×16×16 k-mesh): 14 s on 16 vCPUs (AMD EPYC).", "r²SCAN single point with electric field gradients (6 atoms, 1,944 k-points): 22 s on 4 vCPUs (AMD EPYC).", "Together these used 5.2 vCPU-minutes."]}}